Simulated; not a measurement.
{"formula": "MoO2", "space_group": "P2_1/c", "property": "relaxed structure and ground state", "method": {"name": "PBE", "program": "dft", "in_general": "The crystal is relaxed with density functional theory in a plane-wave PAW code, using PBE, a GGA functional, with spin. DFT starts from a learned potential's guess (PET-MAD or PET-OMat) where that lies near the starting structure, and from the starting structure too where the guess goes far. A few collinear magnetic orders are tried wherever a moment survives, and the relaxation keeps the starting symmetry unless such an order lowers it. All this is at 0 K, for perfectly ordered crystals, without zero-point energy, spin–orbit coupling, a Hubbard U or long-range dispersion forces."}, "values": {"volume_Å3_per_atom": 11.16, "density_g_per_cm3": 6.35, "formation_energy_eV_per_atom": -1.923, "band_gap_eV": 0.0, "magnetic_order": "none"}, "structure": {"cell": {"a": 5.582, "b": 4.897, "c": 5.671, "beta": 120.23}, "sites": [["Mo", "4e", 0.2306, 0.0071, 0.215], ["O", "4e", 0.1107, 0.7188, 0.3786], ["O", "4e", 0.3915, 0.1986, 0.5923]], "relaxed_in": "PBE", "starting_structure": "a calculated one from the Materials Project", "before_relaxation": {"space_group": "P2_1/c", "cell": {"a": 5.541, "b": 4.869, "c": 5.641, "beta": 120.18}, "sites": [["Mo", "4e", 0.2299, 0.0078, 0.2132], ["O", "4e", 0.1118, 0.719, 0.3777], ["O", "4e", 0.3906, 0.1979, 0.5917]]}}, "notes_on_the_results": {"notes": ["Relaxed MoO₂: space group P2_1/c, 12 atoms in the primitive cell, 11.16 Å³ per atom, 6.35 g/cm³", "Neighbours: Mo has 6 O at 1.98 to 2.08 Å and 1 Mo at 2.50 Å [MoO₆ octahedron, angles 83 to 103°]. O1 has 3 Mo (1 at 1.98, 1 at 1.99 and 1 at 2.01 Å). O2 has 3 Mo (1 at 2.00 and 2 at 2.08 Å).", "Formation energy: −1.923 eV per atom, from bcc Mo (space group Im-3m) and O₂ molecules.", "Magnetism: no moments. No lower state came from starting with parallel or opposed spins.", "Band gap (PBE): none, so it is a metal. Its electrons could fill whole bands, but these overlap the next by at least 1.02 eV. The density of states at the Fermi level, averaged over about 0.1 eV, is 0.18 per eV per atom."]}, "run_times": {"this_calculation": ["PBE single point, 9 runs: from 5 s (12 atoms, 120 k-points, light settings) to 17 s (12 atoms, 120 k-points, spin-polarised, light settings) on 4 vCPUs, summing to 91 s.", "PBE single point, 2 runs: 6 s (24 atoms, 72 k-points, spin-polarised, light settings) and 11 s (12 atoms, 672 k-points) on 16 vCPUs.", "PBE relaxation (12 atoms, 288 k-points, 7 steps): 7 s on 16 vCPUs (AMD EPYC).", "PBE single point with band energies (12 atoms, 320 k-points, bands at 442 k-points): 14 s on 16 vCPUs (Intel Xeon).", "Together these used 16 vCPU-minutes."]}}